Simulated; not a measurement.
{"formula": "TlMnNbTe3", "space_group": "P2_1/m", "property": "orbital make-up of the electronic states", "method": {"name": "r²SCAN+rVV10, with Löwdin's projections of the states", "program": "our DFT code", "known_error": "In our tests on 61 crystals, our DFT code and VASP agreed within 0.05 eV on a centre and 1 point on a share nine times in ten, but another choice of orbitals often changes a share by 10 to 60% of itself, and typically moves a centre by 0.1 eV, or by 0.3 for an early metal's d and 0.7 for a metal's p."}, "notes": ["Our DFT code projects the states on free atoms' orbitals, made orthogonal by Löwdin's method, and our own script averages over energy, so counts and shares are approximate.", "A shell's centre is the mean energy of the middle 80% of its filled states, over all its element's atoms, and its marks are the means around their 10% and 90% points. Its count includes its share of the bonds, so a formally empty shell has one too.", "Energies are from the Fermi level, and states are counted down to −12 eV, or −17 for Tl 6s, Tl 6p, Nb 4d, Te 5s and Te 5p. A shell may have gaps between its marks, so its centre is a mean and needn't be a level. Weight in a distant band can pull a mark far out, and the centre too.", "Densities of states are of both spins, and are converged to about 5%, except beside narrow peaks and in dips. Those at the Fermi level are averaged over about 0.1 eV, so beside a steep edge they take in its tail.", "The rest of the states lies in shells that aren't named, such as most elements' outer s, or in no orbital, as between the atoms. Most metals' empty p shells aren't projected on, so their neighbours' counts and shares take in part of that weight.", "These states are calculated without spin–orbit coupling, which would split Te 5p and Tl 6p.", "The remaining notes are on the crystal's structure and ground state.", "r²SCAN+rVV10 can give a metal moments that are too large, or that the real one lacks, and can choose the wrong order."], "values": {"filled_shells": {"Tl 6s": {"electrons_per_atom": 1.9, "centre_eV": -5.57, "lower_mark_eV": -7.0, "upper_mark_eV": -2.2}, "Tl 6p": {"electrons_per_atom": 1.1, "centre_eV": null, "lower_mark_eV": null, "upper_mark_eV": -1.3}, "Mn 3d": {"electrons_per_atom": 5.6, "centre_eV": -3.15, "lower_mark_eV": -4.4, "upper_mark_eV": -1.3}, "Nb 4d": {"electrons_per_atom": 4.3, "centre_eV": -2.44, "lower_mark_eV": -6.4, "upper_mark_eV": -0.6}, "Te 5s": {"electrons_per_atom": 1.8, "centre_eV": -11.58, "lower_mark_eV": -12.3, "upper_mark_eV": -8.5}, "Te 5p": {"electrons_per_atom": 4.4, "centre_eV": -3.12, "lower_mark_eV": -5.3, "upper_mark_eV": -1.2}}, "states_at_the_fermi_level_per_eV_per_atom": 0.21, "mean_states_per_eV_per_atom_in_ranges_from_the_fermi_level": {"−1.5 to 0 eV": 0.46, "−0.3 to 0 eV": 0.23, "0 to 0.3 eV": 0.17, "0 to 1.5 eV": 0.47}, "shares_at_the_fermi_level_percent": {"Nb 4d": 39, "Te 5p": 37, "Mn 3d": 15, "Tl 6p": 3, "Tl 6s": 2, "Te 5s": 1, "the rest": 4}, "states_at_the_fermi_level_per_eV_per_atom_of_its_element": {"Tl 6s": 0.021, "Tl 6p": 0.043, "Mn 3d": 0.19, "Nb 4d": 0.5, "Te 5s": 0.002, "Te 5p": 0.16}}, "structure": {"cell": {"a": 8.512, "b": 3.952, "c": 10.886, "beta": 113.03}, "sites": [["Tl", "2e", -0.0054, 0.25, 0.2081], ["Mn", "2e", 0.4602, 0.25, 0.8787], ["Nb", "2e", 0.5397, 0.25, 0.3299], ["Te", "2e", 0.2081, 0.25, 0.6392], ["Te", "2e", 0.3056, 0.25, 0.0558], ["Te", "2e", 0.6754, 0.25, 0.6199]], "relaxed_in": "r²SCAN+rVV10", "starting_structure": "a calculated one from the Open Quantum Materials Database"}, "ground_state": {"method": "r²SCAN+rVV10", "program": "our DFT code", "energy_above_hull_meV_per_atom": 43, "magnetic_order": "antiferromagnetic"}, "notes_on_the_results": {"notes": ["Part of Tl 6p lies far down, among the s bands, which pull its lower mark down to −11.8 eV, and can pull its centre too, which comes out at −4.94 eV, so neither is given as a value.", "Within 1.5 eV of the Fermi level the density of states, per eV and atom and averaged over about 0.1 eV, is highest (1.19) at the upper end of that range. Within 1.5 eV of the Fermi level it is lowest (0.16) at +0.15 eV."]}, "run_times": {"this_property": ["Our DFT code, r²SCAN+rVV10 single point with density of states (24 atoms, 108 k-points, 544-point k-mesh for the density of states, spin-polarised): 4.9 min on 16 vCPUs (Intel Xeon)."]}}